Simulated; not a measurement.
{"formula": "Sc2RuCu", "space_group": "P4/mmm", "property": "electric field gradients and quadrupole couplings", "method": {"name": "r²SCAN", "program": "dft", "known_error": "In our tests on 74 crystals, 83 quadrupole couplings of various elements lay typically 10% from the measured ones, and within 25% four times in five, though small ones can be far off."}, "notes": ["The gradients are for atoms at rest. Vzz is the tensor's principal value of largest size. A coupling is the size of eQVzz/h, for the isotope's tabulated quadrupole moment Q (Stone, IAEA, INDC(NDS)-0833, 2021)."], "caution": "Some of these results are doubtful; see the notes after them.", "values": {"sites": {"Sc": {"Vzz_1e21_V_per_m2": 2.23, "asymmetry": 0.63, "isotope": "45Sc", "quadrupole_coupling_size_MHz": 11.9, "highest_NQR_line_MHz": 2.44}, "Ru": {"Vzz_1e21_V_per_m2": -8.68, "asymmetry": 0.0, "isotope": "101Ru", "quadrupole_coupling_size_MHz": 96.6, "highest_NQR_line_MHz": 29.0}, "Cu": {"Vzz_1e21_V_per_m2": 0.88, "asymmetry": 0.0, "Vzz_axis": "along c", "isotope": "63Cu", "quadrupole_coupling_size_MHz": 4.7, "highest_NQR_line_MHz": 2.35}}}, "structure": {"cell": {"a": 4.507, "c": 3.256}, "sites": [["Sc", "2e", 0, 0.5, 0.5], ["Ru", "1a", 0, 0, 0], ["Cu", "1c", 0.5, 0.5, 0]], "relaxed_in": "r²SCAN", "starting_structure": "a calculated one from the Open Quantum Materials Database"}, "ground_state": {"method": "r²SCAN", "program": "dft", "energy_above_hull_meV_per_atom": 24, "magnetic_order": "none"}, "notes_on_the_results": {"notes": ["By Löwdin's projections, Cu's d orbitals hold 9.69 electrons, and dxy + dx²−y² − (dxz + dyz)/2 − dz² is −0.01, with z along the axis of Vzz. These counts move charge from anions to cations, so they compare only between sites with like neighbours, and to about 0.03 electron. A positive imbalance makes Vzz more positive, but uneven p orbitals, which aren't counted, often outweigh it.", "At Sc and Ru, a coarser mesh of k-points may change the gradient by up to a quarter, or by 0.04 × 10²¹ V/m² where it is small.", "The remaining notes are on the crystal's structure and ground state.", "The crystal lies 24 meV per atom above another structure of this formula, one from OQMD in space group P4/mmm too but with its atoms arranged differently."]}, "run_times": {"this_property": ["r²SCAN single point with electric field gradients (4 atoms, 14,904 k-points): 21 s on 16 vCPUs (AMD EPYC).", "r²SCAN single point with electric field gradients (4 atoms, 5,746 k-points): 24 s on 4 vCPUs (AMD EPYC).", "r²SCAN single point (4 atoms, 3,146 k-points): 24 s on 4 vCPUs (AMD EPYC).", "Together these used 8.8 vCPU-minutes."]}}